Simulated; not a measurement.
{"formula": "BaZn3ScGaO7", "space_group": "P6_3mc", "property": "piezoelectric response", "method": {"name": "r²SCAN, from the Berry phases and stresses of strained cells, the Born charges and the vibrations at Γ, at 0 K", "program": "dft", "known_error": "In our tests of r²SCAN on three crystals like wurtzite, d₃₃ was 2 to 20% from the measured one, and a soft crystal's coefficients, or those whose electrons' and atoms' parts largely cancel, can be much further off."}, "notes": ["The coefficients are the independent ones of one domain, in Voigt's notation, with x along a and y in the plane of a and b. e is for a held strain, and d for a free crystal.", "The remaining notes are on the crystal's structure and ground state.", "The gap in r²SCAN is typically 20 to 30% too narrow, by our tests."], "caution": "Some of these results are doubtful; see the notes after them.", "structure": {"cell": {"a": 6.202, "c": 10.073}, "sites": [["Ba", "2b", "1/3", "2/3", 0], ["Zn", "6c", 0.1728, 0.8272, 0.3207], ["Sc", "2b", "1/3", "2/3", 0.6404], ["Ga", "2a", 0, 0, 0.0717], ["O", "2a", 0, 0, 0.2556], ["O", "6c", 0.1643, 0.8357, 0.5156], ["O", "6c", 0.4916, 0.5084, 0.757]], "relaxed_in": "r²SCAN", "starting_structure": "a calculated one from the Materials Project"}, "values": {"largest_longitudinal_e_C_per_m2": 0.97, "largest_longitudinal_d_pC_per_N": 9.3, "largest_shear_d_pC_per_N": 23.0, "size_of_hydrostatic_d_pC_per_N": 1.4, "largest_longitudinal_g_mV_m_per_N": 32.8, "largest_thickness_coupling_k2_percent": null, "largest_shear_thickness_coupling_k2_percent": 9.2, "largest_clamped_film_e31f_C_per_m2": 1.51, "largest_harvesting_figure_GPa": 8.5, "e_C_per_m2": {"e15": -1.05, "e31": -0.73, "e33": 0.72}, "d_pC_per_N": {"d15": -23.0, "d31": -4.0, "d33": 6.6}, "elastic_constants_GPa": {"C11": 199, "C12": 134, "C13": 90.7, "C33": 219, "C44": 45.7}}, "ground_state": {"method": "r²SCAN", "program": "dft", "energy_above_hull_meV_per_atom": 0, "magnetic_order": "none"}, "notes_on_the_results": {"notes": ["The longitudinal e is largest in size along any direction 59° from c, at −0.97 C/m². Of that, +0.16 comes from the electrons with the atoms held, and −1.13 from the atoms' shifts.", "The coupling k² of a plate's longitudinal thickness vibration is too unsure to count as a result, since a strain or a vibration is so soft that a small error in its stiffness would change it by more than a quarter. A shear thickness vibration's k² is up to 9.2%, with the normal along any direction normal to c. Its motion is along (x, y, z) = (0.00, 0.00, 1.00) if the normal lies along x, with an e of 1.05 C/m² in size and a stiffness at zero field of 45.7 GPa.", "In a film that its substrate holds in the plane, the transverse coefficient e₃₁,f, which is the charge on its faces for a stretch in the plane, is up to 1.51 C/m² in size, with the film's normal along any direction 61° from c. With that normal, e₃₁,f is +1.51 C/m² for a stretch along (x, y, z) = (−0.48, 0.00, 0.88) if the normal lies between x and z, against +0.20 for one across that. Of the +1.51, −0.34 comes from the electrons with the atoms held, and +1.85 from the atoms' shifts. The harvesting figure e₃₁,f²/ε is up to 8.5 GPa, with the normal along any direction 62° from c.", "In size, the largest longitudinal d is 9.3 pC/N, along any direction 59° from c. The largest voltage coefficient g of a plate with electrodes on its faces, which is d over the free crystal's permittivity, both along its normal, is 32.8 mV m/N, along any direction 60° from c. The largest shear coefficient of any cut is 23.0 pC/N in size, with the field along any direction normal to c, and the shear in a plane that contains the field. The hydrostatic coefficient, which is the polarisation that an equal pressure on all sides gives, is 1.4 pC/N in size. For a field along the polar axis, in whichever sense gives the larger result, the least of the three principal strain coefficients is −4.0 pC/N.", "Those oversensitive figures came out as follows: the longitudinal k² 1.8%.", "The lowest vibration at Γ, at 21 cm⁻¹, is too near zero to tell whether the crystal would distort."]}, "run_times": {"this_property": ["r²SCAN DFPT Γ-point phonons, permittivity and Born charges with their ground state (26 atoms, 75 k-points, further k-points of its own for the field's response): 2.0 min on 16 vCPUs (AMD EPYC).", "r²SCAN single point with Berry-phase polarisation, 5 runs (26 atoms, 48 k-points): 55 s to 1.8 min each on 4 vCPUs (AMD EPYC), summing to 6.1 min.", "Together these used 57 vCPU-minutes."]}}